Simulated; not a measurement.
{"formula": "ZrSi2", "space_group": "Cmcm", "property": "the elastic constants, and the bulk, shear and Young's moduli", "method": {"name": "small strains, starting from the crystal as relaxed in revPBE", "program": "our DFT code", "run_in": "revPBE", "as_run": ["Our DFT code strained the relaxed crystal, in revPBE."], "in_general": "The cell is strained slightly along each independent direction, its atoms are relaxed, and the elastic constants are read from the stresses, in the ground state's own method and magnetic order. The moduli are Hill's means for a dense polycrystal at 0 K. They say how a perfect crystal gives at first, and nothing of when it yields or breaks. Our DFT code, VASP or ABINIT gives the forces and stresses, and our own scripts fit the constants to them. Outside our DFT code they also relax the atoms, and they correct VASP's stress for its cutoff."}, "notes": ["Our DFT code strained the relaxed crystal, in revPBE."], "values": {"bulk_modulus_in_GPa": 122, "shear_modulus_in_GPa": 92, "Young's_modulus_in_GPa": 221}, "structure": {"cell": {"a": 3.717, "b": 14.87, "c": 3.692}, "sites": [["Zr", "4c", 0, 0.1056, 0.25], ["Si", "4c", 0, 0.447, 0.25], ["Si", "4c", 0, 0.7497, 0.25]], "relaxed_in": "revPBE", "starting_structure": "a measured one from the Crystallography Open Database"}, "notes_on_the_results": {"notes": ["Elastic constants in GPa (atoms relaxed under strains of about 2%, x along a and y in the plane of a and b): C₁₁ = 228, C₁₂ = 73.5, C₁₃ = 84.3, C₂₂ = 177, C₂₃ = 63.5, C₃₃ = 269, C₄₄ = 101, C₅₅ = 118, C₆₆ = 104.", "A polycrystal, by Hill's mean: bulk modulus 122 GPa, shear modulus 92.5 GPa, Young's modulus 221 GPa, Poisson's ratio 0.20."]}, "run_times": {"this_calculation": ["Our DFT code, revPBE relaxation in a fixed cell for the elastic constants, 6 runs (6 atoms, 18×18×18 k-mesh): from 40 s (4 steps) to 86 s (5 steps) on 16 vCPUs, summing to 6.4 min."]}}